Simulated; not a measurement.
{"material": "amorphous As₂₁Ge₁₇Te₆₂", "family": "infrared chalcogenide glasses", "design": {"base": "Te", "second": "Ge", "second_percent": 17, "third": "As", "third_percent": 21, "fourth": null, "fourth_percent": 0}, "nominal_atomic_percent": {"As": 21.0, "Ge": 17.0, "Te": 62.0}, "method": "One cell of this glass, which learned potentials quenched from the melt and DFT then relaxed. One cell's values scatter about the glass's. The melts were cooled under a load, which was chosen to bring six trial glasses near their measured densities. So fast a quench leaves more disorder than a real glass has, and the composition may really crystallise or unmix. VASP then calculated the cells in r²SCAN+rVV10 at one k-point, without spin. A cell counts as relaxed if no force is over 0.15 eV/Å. A learned potential proposes how the ions follow a strain or a field, and directions in which it slides are pinned. That can leave one cell's modulus a fifth too high. The moduli are Voigt's averages, an upper bound. Neighbours are counted within 0.4 Å of the sum of their covalent radii but not across four-membered rings, and their means are over the atoms. The mean bond length averages each kind of bond's median. The formation energy is from the elements' crystals and molecules, whose runs had their own cutoff and k-meshes, with no correction. The electrons' responses are plain r²SCAN's. The spectrum is of independent electrons on a finer mesh, with the empty bands raised by HSE06's shift. Tauc's line is fitted where α is 100,000 to 400,000 per cm. The index is at 1550 nm, from that spectrum alone. The index leaves out the defects' absorption, below the Tauc gap or under 0.25 eV in r²SCAN. A nearly gapless cell's index can be a fifth from the others'.", "check_against_measurements": {"summary": "Against measurements on chalcogenide films and glasses, this method's mean error, and its root-mean-square error in a change, were: density 3% low and 4% (32 cases, and 1 with no value); Young's modulus 14% low and 20% (32 cases); index 7% high and 11% (18 cases); dielectric constant κ 4% high and 24% (8 cases, and 2 with no value); Tauc gap 22% low and 29% (27 cases). Over amorphous materials of all sorts, they were 1% high and 2% for 50 bond lengths, and 1% high and 13% for 53 coordination numbers. Between like materials the Tauc gap did no better than predicting no change. There were too few cases to judge dielectric constant κ. No formation energy or thermal conductivity was compared.", "properties": {"density": {"bar": "met", "least_change_taken_as_resolved": "10%"}, "Young's modulus": {"bar": "missed, with an error in a change of 20%, against a bar of 13% and 44% for predicting no change", "least_change_taken_as_resolved": "22%"}, "refractive index": {"bar": "missed, with an error in a change of 11%, against a bar of 3.5% and 22% for predicting no change", "least_change_taken_as_resolved": "13%"}, "mean bond length": {"bar": "missed, with an error in a change of 2.7% among films, against a bar of 2% and 22% for predicting no change", "least_change_taken_as_resolved": "4%"}, "mean coordination number": {"bar": "missed, with an error in a change of 13% (15% among films), against a bar of 10% and 69% for predicting no change", "least_change_taken_as_resolved": "17%"}}, "failed": {"Tauc gap, between like materials": "an error in a change of 29%, against a bar of 9% and 24% for predicting no change"}}, "atoms_in_the_cell": {"As": 22, "Ge": 17, "Te": 63}, "density_g_per_cm3": 5.266, "youngs_modulus_gpa": 17.973, "mean_coordination": 2.569, "mean_bond_length_angstrom": 2.639, "formation_energy_ev_per_atom": 0.08, "static_dielectric_constant": 18.552, "refractive_index": 4.034, "tauc_gap_ev": 0.722, "bulk_modulus_gpa": 14.773, "shear_modulus_gpa": 6.927, "electronic_dielectric_constant": 13.612, "hse06_gap_between_levels_at_gamma_ev": 0.838, "failures": [], "structure_from_the_learned_potential": {"cubic_cell_side_angstrom": 14.987, "positions_angstrom": {"As": [[6.743, 0.927, 12.638], [5.038, 9.886, 1.361], [14.886, 5.677, 12.295], [3.964, 1.581, 9.935], [13.851, 3.992, 13.788], [6.236, 1.664, 8.973], [5.004, 5.909, 10.486], [11.158, 4.543, 2.32], [12.902, 14.352, 14.811], [9.861, 13.027, 2.255], [13.336, 1.571, 11.311], [9.766, 7.436, 13.862], [0.454, 2.013, 9.991], [12.539, 14.171, 4.312], [12.293, 14.791, 9.973], [9.403, 9.108, 3.339], [14.639, 6.685, 6.352], [9.661, 0.849, 4.238], [4.382, 10.478, 5.378], [9.807, 9.93, 13.561], [6.266, 0.823, 1.547], [11.589, 6.415, 3.887]], "Ge": [[14.205, 5.623, 9.942], [7.222, 8.731, 11.139], [7.977, 11.696, 5.536], [6.38, 14.873, 5.539], [4.181, 8.943, 3.437], [11.168, 2.854, 4.307], [12.767, 6.865, 12.994], [1.866, 7.086, 5.372], [3.176, 14.905, 8.331], [10.019, 0.035, 6.586], [0.922, 10.482, 7.267], [5.649, 2.12, 14.488], [2.295, 10.177, 14.487], [4.639, 0.021, 11.681], [8.993, 14.038, 0.143], [0.335, 9.828, 11.021], [3.281, 1.597, 14.791]], "Te": [[7.525, 2.171, 4.949], [14.28, 12.248, 3.767], [11.869, 1.425, 1.083], [12.579, 9.266, 8.704], [5.898, 4.688, 14.414], [7.905, 13.582, 7.438], [12.094, 13.47, 6.793], [14.831, 11.937, 9.443], [7.908, 7.436, 0.75], [13.948, 6.137, 0.335], [3.753, 4.892, 12.616], [0.246, 14.863, 1.176], [5.737, 12.863, 10.682], [10.394, 10.867, 5.093], [10.73, 10.351, 10.986], [3.977, 12.429, 8.584], [14.088, 5.636, 3.973], [6.659, 12.997, 3.666], [3.726, 0.727, 2.237], [13.5, 1.655, 4.83], [14.847, 9.958, 0.404], [0.576, 0.18, 8.057], [8.523, 6.55, 11.735], [0.23, 2.427, 2.149], [13.432, 9.716, 13.011], [11.65, 8.433, 2.121], [12.17, 12.17, 1.282], [2.995, 5.237, 8.944], [4.706, 8.511, 10.596], [3.157, 8.785, 7.021], [8.537, 9.983, 9.27], [1.496, 12.445, 5.583], [11.896, 6.67, 9.219], [8.942, 5.983, 5.996], [2.663, 4.607, 5.057], [7.243, 10.245, 13.239], [2.532, 14.672, 13.208], [2.293, 11.194, 12.141], [6.708, 9.526, 6.232], [9.269, 1.626, 0.157], [13.791, 13.468, 11.658], [1.211, 7.486, 9.593], [9.8, 14.874, 10.827], [7.14, 3.003, 11.022], [3.264, 11.832, 1.249], [1.682, 8.321, 3.12], [3.938, 0.775, 5.982], [4.179, 4.98, 2.772], [3.868, 8.126, 14.77], [9.917, 1.747, 8.503], [14.618, 3.722, 8.179], [10.382, 13.14, 13.179], [6.413, 13.641, 14.964], [1.742, 3.687, 0.034], [8.458, 10.875, 1.642], [11.132, 4.353, 6.482], [7.395, 5.611, 8.265], [11.682, 3.595, 10.58], [11.195, 4.26, 13.177], [5.576, 3.696, 7.377], [8.543, 4.938, 1.925], [13.863, 9.18, 5.962], [5.798, 6.908, 3.91]]}}, "structure_relaxed_by_dft": {"cubic_cell_side_angstrom": 15.102, "positions_angstrom": {"As": [[6.965, 0.817, 12.612], [5.018, 10.05, 1.296], [14.989, 5.698, 12.488], [4.114, 1.567, 10.013], [13.989, 3.923, 13.906], [6.352, 1.686, 8.963], [5.006, 5.946, 10.528], [11.239, 4.411, 2.287], [12.732, 13.616, 14.654], [9.832, 12.957, 2.393], [13.778, 1.73, 11.444], [9.771, 7.371, 13.932], [0.672, 2.191, 9.989], [12.572, 14.329, 4.489], [12.659, 0.182, 9.904], [9.459, 9.118, 3.54], [14.81, 6.78, 6.409], [9.677, 0.828, 4.155], [4.36, 10.515, 5.429], [9.744, 9.886, 13.727], [6.515, 0.741, 1.45], [11.605, 6.335, 3.861]], "Ge": [[14.41, 5.702, 10.097], [7.138, 8.856, 11.258], [7.967, 11.855, 5.596], [6.34, 15.05, 5.537], [4.241, 9.051, 3.416], [11.197, 2.829, 4.305], [12.819, 6.84, 13.232], [1.915, 7.065, 5.327], [3.205, 15.054, 8.415], [9.953, 0.136, 6.574], [1.077, 10.482, 7.63], [5.938, 2.018, 14.489], [2.196, 10.48, 14.404], [4.771, 15.078, 11.769], [9.155, 14.053, 0.234], [15.065, 9.788, 11.168], [3.559, 1.655, 14.899]], "Te": [[7.542, 2.181, 4.877], [14.521, 12.591, 4.037], [12.456, 0.908, 0.644], [12.604, 9.579, 8.271], [6.207, 4.614, 14.424], [7.819, 13.804, 7.456], [11.931, 13.591, 6.94], [13.962, 11.667, 9.515], [8.15, 7.318, 0.948], [13.994, 5.988, 0.444], [3.936, 5.053, 12.842], [0.189, 15.079, 1.021], [5.646, 12.813, 10.735], [10.403, 10.984, 5.213], [10.709, 10.222, 11.224], [3.795, 12.514, 8.693], [14.153, 5.731, 4.032], [6.563, 13.109, 3.737], [4.016, 0.89, 2.272], [13.521, 1.68, 4.887], [14.954, 10.406, 0.431], [0.627, 0.249, 8.171], [8.351, 6.638, 11.875], [0.78, 2.329, 2.234], [13.376, 9.724, 13.355], [11.764, 8.528, 2.37], [12.175, 12.038, 1.655], [2.976, 5.337, 8.961], [4.63, 8.545, 10.687], [3.312, 8.627, 6.983], [8.603, 9.945, 9.386], [1.475, 12.589, 5.946], [11.991, 6.675, 9.775], [9.073, 6.144, 6.095], [2.689, 4.607, 4.833], [7.248, 10.45, 13.31], [2.653, 14.872, 13.367], [1.956, 11.363, 11.983], [6.724, 9.678, 6.272], [9.608, 1.482, 0.148], [14.197, 14.251, 11.766], [1.201, 7.523, 9.627], [10.124, 0.119, 10.649], [7.168, 3.01, 11.064], [3.264, 12.016, 1.13], [1.706, 8.41, 3.134], [3.944, 0.85, 6.056], [4.212, 5.193, 2.589], [3.754, 8.411, 14.765], [9.986, 1.923, 8.484], [14.71, 3.842, 8.266], [10.534, 13.138, 13.323], [6.585, 13.655, 14.979], [1.969, 3.709, 0.089], [8.404, 10.801, 1.83], [11.126, 4.329, 6.5], [7.46, 5.705, 8.298], [11.369, 4.084, 10.646], [11.307, 4.178, 13.383], [5.636, 3.77, 7.455], [8.591, 4.717, 1.926], [14.253, 9.336, 5.918], [5.835, 7.007, 3.911]]}}, "run_times": ["melt and quench on a learned NEP in LAMMPS, and an anneal on PET-MAD-S 1.6, 6 runs (98 to 102 atoms): 2,488 to 2,569 s each on 4 vCPUs (AMD EPYC).", "r²SCAN+rVV10 relaxation in VASP, 6 runs (98 to 102 atoms): 1,116 to 2,278 s each on 16 vCPUs (AMD EPYC, Intel Xeon).", "r²SCAN response to a field in VASP, 3 runs (98 to 102 atoms): 2,344 to 4,785 s each on 16 vCPUs (AMD EPYC, Intel Xeon).", "r²SCAN+rVV10 force constants in VASP, 3 runs (98 to 102 atoms): 533 to 897 s each on 16 vCPUs (AMD EPYC).", "r²SCAN+rVV10 elastic constants in VASP, 6 runs (98 to 102 atoms): 894 to 1,615 s each on 16 vCPUs (AMD EPYC, Intel Xeon).", "HSE06 levels in VASP, 4 runs (98 to 102 atoms): 216 to 354 s each on 16 vCPUs (AMD EPYC, Intel Xeon).", "r²SCAN optical spectrum in VASP, 4 runs (98 to 102 atoms): 773 to 883 s each on 16 vCPUs (AMD EPYC, Intel Xeon).", "r²SCAN response to a field in VASP, with no result: 6,803 s on 16 vCPUs (Intel Xeon)."]}